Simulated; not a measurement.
{"material": "amorphous SiO₂/largely crystalline HfO₂ with an oxide layer of 75% Y and 25% Lu", "family": "dipole layers between amorphous silica and largely crystalline hafnia", "design": {"dopant": "Y", "codopant": "Lu", "share": 25}, "added_cations_1e14_per_cm2": {"Lu": 1.81, "Y": 5.44}, "method": "Learned potentials made this structure. NEP89 quenched the two films, and PET-MAD relaxed them, and then, with every mass set to 25 u, melted the middle of the stack at 5000 K, held it at 3200 K for 4.5 ps, cooled it to 1400 K in 9 ps and then to 100 K, and relaxed it. r²SCAN at 500 eV (PAW, Γ point, dipole correction) then relaxed it for up to 12 steps, towards 0.12 eV/Å. Atoms tagged 0 stayed where the potentials put them, and those tagged 2 moved as one body. The undoped stacks' and crystalline oxides' values were calculated beforehand in the DFT code, with the same PAW files. A threshold shift is the vacuum step of a blank, which is the same stack with a layer of HfO₂, less this stack's.", "check_against_measurements": "This method missed its check: for six elements, differences between mean shifts were 0.32 V off, where 0.25 was allowed and predicting no change gives 0.44. That supports a large change's direction, and not its size. The other quantities are unchecked. No measured shift was compared for Lu. Measured with Y alone, in other stacks: −0.14 V for 0.1 nm of its oxide, and −0.22 V for 0.7 nm (Zheng et al., IEEE Transactions on Electron Devices, 2022).", "limits": "There is no silicon channel, gate metal or fixed charge, and the layer was put at the interface by hand. The potentials have no explicit long-range electrostatics. PET-MAD's energies favour large dipoles more than r²SCAN's do, so it probably exaggerates differences between layers. The slab's free faces can set its gap. The melt's height is fixed by an assumed volume for each oxide, which the added thickness mostly repeats.", "note": "This is one small glass. Its step scatters from glass to glass by 0.6 to 1.2 V, depending on the layer, so only the mean of many is a prediction. A state's shares are as the DFT code divides it among the atoms, and another division would give other shares.", "zero_of_the_shifts": "The blank only adds HfO₂ to HfO₂, which should shift nothing, yet its vacuum step lies 0.26 ± 0.05 V from that of the stack with no layer, for an unknown cause. So the zero of these shifts is unsure by about that much, and those from the blank were mostly more negative than the measured ones.", "threshold_shift_of_all_cells_V": {"mean": -0.288, "standard_error": 0.077, "cells": 128, "mean_from_the_stack_with_no_layer": -0.024}, "r2SCAN": {"vacuum_step_hafnia_less_silica_eV": -2.615, "slab_gap_eV": 2.619, "highest_filled_state_shares": {"O": 0.92, "Si": 0.04, "Hf": 0.0, "Lu": 0.02, "Y": 0.02}, "lowest_empty_state_shares": {"O": 0.42, "Si": 0.0, "Hf": 0.58, "Lu": 0.0, "Y": 0.0}, "threshold_shift_V": 0.72, "largest_force_left_eV_per_angstrom": 0.057, "dopants": {"Lu": {"effective_coordination_number": 5.98, "oxygen_bond_angstrom": 2.221, "share_of_its_oxygens_on_Si": 0.31, "share_of_its_oxygens_on_Hf": 0.77}, "Y": {"effective_coordination_number": 5.26, "oxygen_bond_angstrom": 2.247, "share_of_its_oxygens_on_Si": 0.52, "share_of_its_oxygens_on_Hf": 0.44}}, "Si_O_Si_bridges": 42, "oxygens_on_one_Si": 12, "O_O_bonds": 0}, "structure_from_the_learned_potentials": {"cell_angstrom": [10.5, 10.5, 29.0], "elements": "O O O O Si Si O Si Si Si Si O O Si O O O O Si O O O Si O O O Si Si O Si Si Si Si O O O O Si O O O Si O Si O O O O Si O O O O O O Si Si O Si O O O O O Si O O O O Si O O Hf O O O O O O O O O O O O O O Hf O Hf O Hf O O Hf O O O O O Hf Hf O Hf O O O O O Hf O Hf Hf Hf O Hf O Hf O Hf O O O O O O Hf Hf Hf O Hf O O O Hf Hf Hf O O O O Hf Hf O O Lu O O Y O Y Y O O O O Y O O Lu O O Y Y", "tags": "11100110101111110100100100100100010101110111101110000011010011101010010111211112112221122211221212112121222222211222121212121112221211212112111211111111111111111111", "positions_angstrom": [[0.11, 7.3, 13.773], [5.533, 6.359, 14.893], [1.563, 5.724, 11.174], [1.158, 9.436, 7.369], [10.282, 9.322, 8.175], [7.658, 5.29, 11.369], [1.838, 1.312, 12.78], [3.871, 9.848, 6.683], [9.4, 6.384, 13.222], [7.702, 5.45, 6.634], [3.873, 0.169, 9.646], [4.136, 6.573, 10.926], [1.842, 3.199, 10.769], [7.823, 0.588, 13.045], [5.9, 8.008, 12.75], [6.76, 5.288, 12.759], [6.388, 6.367, 6.435], [0.05, 1.364, 10.778], [8.786, 3.986, 9.028], [4.925, 8.612, 6.513], [10.315, 4.398, 9.445], [4.45, 1.598, 9.004], [5.206, 7.167, 7.196], [8.311, 0.301, 11.512], [5.641, 7.363, 8.761], [8.546, 9.056, 5.595], [2.676, 6.901, 11.547], [4.771, 2.083, 7.491], [7.656, 3.997, 5.9], [1.321, 4.559, 10.048], [1.164, 9.407, 5.757], [3.706, 4.853, 8.091], [9.131, 0.048, 5.998], [4.9, 4.866, 9.194], [3.899, 6.18, 7.156], [8.021, 3.949, 10.506], [9.299, 10.493, 7.628], [7.148, 2.765, 14.882], [7.694, 2.196, 13.461], [2.204, 8.368, 11.201], [9.624, 7.906, 7.714], [9.857, 10.408, 11.076], [2.795, 6.926, 13.193], [9.517, 4.28, 15.177], [4.817, 9.915, 10.836], [0.422, 7.996, 5.349], [2.525, 0.635, 10.38], [6.774, 6.265, 10.511], [5.318, 6.274, 9.894], [3.931, 3.467, 7.259], [6.352, 2.299, 7.359], [4.395, 0.877, 6.448], [0.125, 0.099, 5.291], [2.744, 9.601, 5.498], [10.189, 2.809, 15.36], [1.584, 1.652, 11.205], [9.46, 7.758, 6.079], [10.484, 9.708, 12.334], [7.792, 2.586, 6.705], [8.871, 6.288, 5.859], [8.092, 6.983, 14.081], [9.888, 4.834, 13.637], [8.663, 10.456, 14.234], [8.246, 1.367, 5.716], [5.194, 9.507, 12.428], [8.867, 2.793, 7.917], [9.003, 6.18, 11.684], [2.251, 5.004, 8.79], [7.91, 5.144, 8.24], [6.465, 6.694, 13.619], [3.472, 9.816, 8.271], [10.139, 9.472, 9.765], [2.049, 2.302, 18.327], [0.603, 9.575, 15.735], [1.513, 9.342, 23.706], [3.97, 9.767, 13.474], [0.633, 0.869, 17.644], [5.84, 2.424, 19.803], [5.996, 4.143, 17.817], [6.755, 5.843, 23.708], [2.963, 0.27, 18.694], [7.882, 4.206, 15.208], [1.827, 7.591, 21.889], [9.57, 9.346, 23.656], [9.567, 5.85, 23.663], [5.532, 2.674, 14.936], [3.093, 1.968, 16.423], [5.608, 0.594, 23.277], [4.357, 4.101, 21.696], [8.199, 5.847, 22.187], [8.44, 9.233, 19.953], [4.76, 7.428, 19.62], [4.357, 0.594, 21.691], [7.083, 4.096, 21.893], [7.344, 5.711, 18.442], [7.082, 0.595, 21.892], [3.269, 5.821, 19.989], [4.313, 5.854, 23.654], [8.501, 5.797, 20.092], [0.553, 2.255, 19.833], [5.611, 4.095, 23.28], [4.672, 0.713, 19.571], [7.081, 7.595, 21.895], [4.669, 4.088, 19.593], [1.83, 0.594, 21.889], [9.61, 0.595, 21.702], [9.569, 2.345, 23.658], [6.756, 9.345, 23.709], [1.828, 4.097, 21.883], [2.945, 9.343, 22.173], [4.314, 9.346, 23.646], [9.896, 0.569, 19.582], [1.744, 9.477, 17.482], [0.365, 0.593, 23.284], [9.609, 4.097, 21.704], [5.607, 7.594, 23.281], [2.646, 3.854, 14.458], [0.365, 4.094, 23.284], [8.701, 7.096, 17.916], [0.363, 7.592, 23.287], [8.573, 4.055, 18.113], [1.512, 5.84, 23.707], [0.539, 9.376, 19.436], [1.512, 2.347, 23.7], [6.054, 7.389, 17.977], [3.294, 2.425, 20.016], [7.283, 2.402, 18.312], [2.948, 5.845, 22.175], [8.197, 9.345, 22.185], [4.315, 2.346, 23.645], [9.987, 4.074, 19.592], [6.756, 2.345, 23.704], [5.437, 9.339, 19.706], [5.869, 5.735, 19.902], [8.2, 2.345, 22.183], [9.871, 7.652, 19.479], [2.946, 2.346, 22.171], [3.322, 7.752, 18.287], [8.504, 2.406, 20.06], [9.61, 7.592, 21.703], [0.523, 5.955, 19.698], [2.019, 5.886, 18.24], [6.994, 9.443, 17.927], [4.357, 7.593, 21.693], [0.809, 7.576, 17.634], [4.488, 7.69, 16.283], [3.239, 9.44, 16.121], [8.521, 9.289, 16.735], [1.757, 9.126, 13.162], [3.382, 4.103, 18.051], [4.811, 0.393, 15.423], [1.647, 2.071, 14.746], [5.936, 9.278, 16.205], [0.945, 4.051, 18.102], [10.236, 5.487, 15.974], [6.247, 0.094, 13.087], [4.221, 4.079, 15.981], [5.856, 0.747, 17.905], [7.579, 1.905, 16.204], [9.377, 0.61, 16.088], [2.897, 6.018, 16.273], [8.443, 0.708, 18.217], [1.633, 5.689, 14.465], [9.73, 7.765, 15.932]]}, "structure_after_r2SCAN": {"cell_angstrom": [10.5, 10.5, 29.0], "elements": "O O O O Si Si O Si Si Si Si O O Si O O O O Si O O O Si O O O Si Si O Si Si Si Si O O O O Si O O O Si O Si O O O O Si O O O O O O Si Si O Si O O O O O Si O O O O Si O O Hf O O O O O O O O O O O O O O Hf O Hf O Hf O O Hf O O O O O Hf Hf O Hf O O O O O Hf O Hf Hf Hf O Hf O Hf O Hf O O O O O O Hf Hf Hf O Hf O O O Hf Hf Hf O O O O Hf Hf O O Lu O O Y O Y Y O O O O Y O O Lu O O Y Y", "tags": "11100110101111110100100100100100010101110111101110000011010011101010010111211112112221122211221212112121222222211222121212121112221211212112111211111111111111111111", "positions_angstrom": [[0.079, 7.282, 13.585], [5.504, 6.27, 14.759], [1.587, 5.692, 11.226], [1.158, 9.436, 7.369], [10.282, 9.322, 8.175], [7.63, 5.241, 11.291], [1.859, 1.265, 12.697], [3.871, 9.848, 6.683], [9.372, 6.366, 13.052], [7.702, 5.45, 6.634], [3.88, 0.166, 9.61], [4.118, 6.607, 10.896], [1.861, 3.194, 10.747], [7.775, 0.636, 12.834], [5.908, 7.983, 12.673], [6.747, 5.225, 12.683], [6.388, 6.367, 6.435], [0.054, 1.381, 10.703], [8.786, 3.986, 9.028], [4.925, 8.612, 6.513], [10.31, 4.407, 9.476], [4.45, 1.598, 9.004], [5.206, 7.167, 7.196], [8.283, 0.319, 11.325], [5.641, 7.363, 8.761], [8.546, 9.056, 5.595], [2.667, 6.937, 11.515], [4.771, 2.083, 7.491], [7.656, 3.997, 5.9], [1.327, 4.559, 10.048], [1.164, 9.407, 5.757], [3.706, 4.853, 8.091], [9.131, 0.048, 5.998], [4.889, 4.857, 9.201], [3.899, 6.18, 7.156], [7.987, 3.887, 10.473], [9.299, 10.493, 7.628], [7.112, 2.783, 14.643], [7.66, 2.249, 13.214], [2.136, 8.371, 11.155], [9.624, 7.906, 7.714], [9.851, 10.43, 11.006], [2.835, 6.997, 13.162], [9.492, 4.255, 14.999], [4.825, 9.868, 10.746], [0.422, 7.996, 5.349], [2.527, 0.618, 10.332], [6.743, 6.248, 10.482], [5.297, 6.275, 9.874], [3.931, 3.467, 7.259], [6.352, 2.299, 7.359], [4.395, 0.877, 6.448], [0.125, 0.099, 5.291], [2.744, 9.601, 5.498], [10.148, 2.78, 15.171], [1.59, 1.64, 11.132], [9.46, 7.758, 6.079], [10.459, 9.776, 12.297], [7.792, 2.586, 6.705], [8.871, 6.288, 5.859], [8.075, 6.943, 13.949], [9.852, 4.806, 13.453], [8.617, 10.503, 14.008], [8.246, 1.367, 5.716], [5.201, 9.478, 12.317], [8.867, 2.793, 7.917], [8.97, 6.164, 11.53], [2.251, 5.004, 8.79], [7.91, 5.144, 8.24], [6.452, 6.648, 13.504], [3.472, 9.816, 8.271], [10.167, 9.449, 9.758], [2.031, 2.271, 18.07], [0.542, 9.542, 15.496], [1.491, 9.298, 23.411], [3.98, 9.736, 13.352], [0.614, 0.845, 17.382], [5.812, 2.385, 19.521], [5.956, 4.096, 17.546], [6.734, 5.8, 23.414], [2.923, 0.227, 18.449], [7.859, 4.202, 15.032], [1.806, 7.548, 21.594], [9.549, 9.303, 23.361], [9.545, 5.807, 23.368], [5.5, 2.705, 14.686], [3.115, 1.952, 16.215], [5.586, 0.55, 22.982], [4.336, 4.058, 21.401], [8.178, 5.804, 21.892], [8.422, 9.193, 19.691], [4.703, 7.397, 19.31], [4.336, 0.551, 21.396], [7.062, 4.052, 21.598], [7.291, 5.673, 18.16], [7.061, 0.552, 21.598], [3.229, 5.794, 19.701], [4.292, 5.81, 23.359], [8.457, 5.757, 19.804], [0.531, 2.215, 19.574], [5.59, 4.052, 22.986], [4.648, 0.672, 19.282], [7.06, 7.552, 21.6], [4.642, 4.056, 19.298], [1.809, 0.55, 21.594], [9.588, 0.552, 21.408], [9.548, 2.302, 23.363], [6.735, 9.302, 23.414], [1.806, 4.054, 21.588], [2.924, 9.3, 21.878], [4.293, 9.303, 23.351], [9.867, 0.536, 19.301], [1.69, 9.442, 17.244], [0.343, 0.55, 22.989], [9.587, 4.054, 21.409], [5.586, 7.551, 22.986], [2.63, 3.828, 14.248], [0.344, 4.051, 22.989], [8.615, 7.086, 17.656], [0.341, 7.549, 22.992], [8.532, 4.016, 17.84], [1.49, 5.797, 23.412], [0.504, 9.348, 19.191], [1.491, 2.304, 23.405], [5.97, 7.341, 17.671], [3.277, 2.395, 19.73], [7.246, 2.356, 18.03], [2.926, 5.802, 21.88], [8.176, 9.302, 21.89], [4.293, 2.303, 23.35], [9.951, 4.023, 19.304], [6.735, 2.302, 23.41], [5.39, 9.298, 19.422], [5.826, 5.708, 19.619], [8.178, 2.302, 21.888], [9.828, 7.611, 19.203], [2.925, 2.303, 21.876], [3.239, 7.761, 18.011], [8.48, 2.356, 19.77], [9.588, 7.549, 21.408], [0.474, 5.899, 19.429], [1.956, 5.842, 17.968], [6.921, 9.379, 17.602], [4.335, 7.55, 21.398], [0.725, 7.552, 17.414], [4.361, 7.701, 15.972], [3.145, 9.471, 15.851], [8.427, 9.251, 16.411], [1.734, 9.183, 13.118], [3.341, 4.104, 17.774], [4.772, 0.442, 15.199], [1.628, 2.066, 14.606], [5.84, 9.255, 15.925], [0.906, 3.997, 17.83], [10.228, 5.458, 15.784], [6.217, 0.116, 12.933], [4.227, 4.14, 15.711], [5.817, 0.709, 17.616], [7.526, 1.873, 15.937], [9.346, 0.577, 15.842], [2.811, 6.02, 16.019], [8.407, 0.655, 17.938], [1.586, 5.64, 14.183], [9.685, 7.724, 15.708]]}, "run_times": ["melt and quench of 2 cells with the learned potential PET-MAD, 64 runs (164 atoms): 2,551 to 5,134 s each on 4 vCPUs (AMD EPYC, Intel Xeon).", "r²SCAN relaxation, 128 runs (164 atoms): 140 to 786 s each on 16 vCPUs (AMD EPYC, Intel Xeon).", "HSE06 single point, 4 runs (164 atoms): 558 to 772 s each on 16 vCPUs (AMD EPYC)."]}